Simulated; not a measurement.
{"formula": "La3RhC4", "space_group": "C2/m", "property": "optical response and colour of a metal", "method": {"name": "r²SCAN", "program": "dft", "known_error": "In our tests on 21 metals, its reflectance near 633 nm missed the measured one by 4 percentage points in the median, but by 19 to 28 in copper, TiN and AuAl₂, and in an earlier test by 38 in VN."}, "notes": ["The spectrum is that of independent particles, without local fields or spin–orbit coupling. The free electrons' damping isn't calculated, but taken as 0.1 eV. The transitions between bands are smeared by 0.1 eV, and their lifetimes, which would smooth peaks and dips, are left out.", "A reflectance is a flat surface's at normal incidence, and the colour is that of its mirror reflection in daylight. They and ε are means over polarisations. The film is free-standing and has that mean ε, and the sunlight is AM1.5G. The sphere is far smaller than the wavelength, and a value for a range is a mean over photon energy.", "r²SCAN misplaces the f levels of La, so the transitions from or to them are unreliable.", "The lowest plasmon is taken as the first energy at which ε₁ rises through zero with an ε₂ under 2, or under 5 if that zero is sharp. The strongest peak of energy loss can lie far higher. Over 8 eV ε₁ often grazes zero, so the plasmon can be many eV wide, and another zero could have counted. Its energy hasn't been tested against measurement."], "structure": {"cell": {"a": 17.053, "b": 3.858, "c": 4.386, "beta": 98.29}, "sites": [["La", "2a", 0, 0, 0], ["La", "4i", 0.1761, 0, 0.7178], ["Rh", "2d", 0, 0.5, 0.5], ["C", "4i", 0.3291, 0, 0.7728], ["C", "4i", 0.3982, 0, 0.6698]], "relaxed_in": "r²SCAN", "starting_structure": "a calculated one from the Open Quantum Materials Database"}, "values": {"unscreened_plasma_energy_of_free_electrons_eV": 2.16, "least_unscreened_plasma_energy_over_polarisations_eV": 1.84, "polarisation_of_plasmon_and_onset": "in the direction in which the crystal conducts best", "lowest_plasmon_eV": 12.99, "interband_onset_eV": null, "reflectance_percent": {"450 nm": 35, "550 nm": 40, "633 nm": 50, "650 nm": 51}, "permittivity_at_633_nm": {"ε1": -2.6, "ε2": 9.1}, "interband_ε2": {"0.5 eV": 47, "0.75 eV": 38, "1 eV": 43, "1.25 eV": 33, "1.5 eV": 19, "2 eV": 8.7, "3 eV": 8.4, "5 eV": 6.4}, "plasmonic_quality_−ε1/ε2_at_633_nm": 0.29, "colour_CIELAB": {"L*": 70, "a*": 7, "b*": 8, "C*": 11}, "sunlight_absorbed_by_an_opaque_piece_percent": 49, "daylight_through_a_10_nm_film_percent": 47, "width_of_hyperbolic_range_eV": 0.0, "absorption_of_a_small_sphere_in_water_um2_per_um3": {"400 to 700 nm": 22, "700 to 1350 nm": 6.6}, "mean_interband_ε2_from_800_to_2500_nm": 36}, "ground_state": {"method": "r²SCAN", "program": "dft", "energy_above_hull_meV_per_atom": 34, "magnetic_order": "none"}, "notes_on_the_results": {"notes": ["The free electrons' plasma energy is 2.16 eV (2.6 at 24° from a, 1.9 along b and 1.8 at 32° from c). The plasmon is given for light polarised in the direction in which the crystal conducts best. That polarisation's ε₁ first rises through zero at 0.28 eV, but with an ε₂ of 97 that is too damped to count as a plasmon. The lowest zero that is sharp, or has little loss, is the plasmon at 12.99 eV.", "For light polarised in the direction in which the crystal conducts best, the ε₂ of the transitions between bands is already over 1 at 0.3 eV, the lowest energy that is looked at, so no onset is given. A clear window, in which it stays under 1 just above the plasmon, is looked for only where the plasmon lies under 5 eV.", "At 633 nm, by axis, ε is −11 + 8.0i along a, 1.6 + 10i perpendicular to the ab plane and 1.7 + 9.2i along b. Depending on the polarisation, the reflectance runs from 38 to 72%, a contrast of 35 points by the unrounded values.", "Between 0.5 and 5 eV, a small sphere of it in water absorbs with its most prominent peak at 2.28 eV, where its cross-section for each volume is 27 μm² per μm³ and ε is −2.6 + 5.3i for the polarisation that absorbs most. By 5 eV that cross-section has risen further, to 52. The sphere's plasmon needs ε₁ near −3.5 and a small ε₂.", "From 1.06 eV to 2.47 eV, ε₁ is negative for one polarisation and positive for another, and that is the widest of several such stretches. But to count as hyperbolic it has to be larger in size than ε₂ in both, and no such range is 0.05 eV wide. Within that stretch it comes nearest at 2.32 eV, where ε is −2.5 + 5.6i along a and 4.2 + 9.5i perpendicular to the ab plane."]}, "run_times": {"this_property": ["r²SCAN single point with independent-particle optics (8 atoms, 432 k-points, 118 bands, k·p interpolation between the k-points): 2.0 min on 4 vCPUs (AMD EPYC)."]}}